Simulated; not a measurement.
{"formula": "C14H8O2", "space_group": "P2_1/c", "property": "Bader charges", "method": {"name": "r²SCAN+rVV10, with Bader's analysis of the density", "program": "our DFT code", "known_error": "In our tests on over 100 crystals, our DFT code's and VASP's mean charges of an element differed by 0.01 e in the median, and by about 0.3 e at most, in perchlorates, where our DFT code's match a calculation with all the electrons."}, "notes": ["Sites are numbered by element in the order of the structure's list, and are given only where an element's atoms differ by 0.05 e or more.", "A Bader charge is not an oxidation state: in a salt it's usually smaller, and in an alloy it also counts how the atoms share the space.", "Our own script averages the atoms' charges, and gives any maximum of the density on a bond between two like atoms of a non-metal or metalloid to those atoms.", "The remaining notes are on the crystal's structure and ground state.", "In a crystal of molecules, the gap in r²SCAN+rVV10 was typically 35 to 45% narrower than by G₀W₀ in our tests."], "structure": {"cell": {"a": 8.788, "b": 3.775, "c": 15.507, "beta": 121.78}, "sites": [["C", "4e", 0.0134, 0.2288, 0.1116], ["C", "4e", 0.0572, 0.5615, 0.484], ["C", "4e", 0.1175, 0.6553, 0.865], ["C", "4e", 0.1968, 0.2299, 0.6737], ["C", "4e", 0.243, 0.5119, 0.55], ["C", "4e", 0.2922, 0.7101, 0.9307], ["C", "4e", 0.3124, 0.1513, 0.1427], ["H", "4e", 0.0772, 0.5221, 0.7944], ["H", "4e", 0.2518, 0.0995, 0.7466], ["H", "4e", 0.3976, 0.6312, 0.9185], ["H", "4e", 0.4559, 0.1882, 0.1909], ["O", "4e", 0.3607, 0.6285, 0.5228]], "relaxed_in": "r²SCAN+rVV10", "starting_structure": "a measured one from the Crystallography Open Database"}, "values": {"mean_charges_e": {"C": 0.13, "H": 0.07, "O": -1.18}, "charges_of_unlike_sites_e": {"C1": 0.01, "C2": 0.02, "C3": 0.02, "C4": -0.02, "C5": 0.45, "C6": 0.42, "C7": 0.0, "H1": 0.08, "H2": 0.05, "H3": 0.11, "H4": 0.06}, "mean_basin_volumes_Å3": {"C": 9.9, "H": 6.5, "O": 13.9}}, "ground_state": {"method": "r²SCAN+rVV10", "program": "our DFT code", "energy_above_hull_meV_per_atom": 253, "magnetic_order": "none"}, "notes_on_the_results": {"notes": ["The remaining notes are on the crystal's structure and ground state.", "Its volume ends 8% smaller than in the measured structure from which it began. The calculation leaves out thermal and zero-point expansion.", "Another structure of this formula, one from the Materials Project in space group P2_1/c too, made of separate C₁₄H₈O₂ molecules whose atoms are bonded differently, lies 43 meV per atom below the crystal."]}, "run_times": {"this_property": ["Our DFT code, r²SCAN+rVV10 single point with Bader charges (48 atoms, 84 k-points): 19 s on 16 vCPUs (AMD EPYC)."]}}